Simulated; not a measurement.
{"formula": "DyCd2", "space_group": "P6/mmm", "property": "electric field gradients and quadrupole couplings", "method": {"name": "r²SCAN", "program": "our DFT code", "known_error": "In our tests on 74 crystals, 83 quadrupole couplings of various elements lay typically 10% from the measured ones, and within 25% four times in five, though small ones can be far off."}, "notes": ["The gradients are for atoms at rest. Vzz is the tensor's principal value of largest size.", "In our tests on five metals of lanthanides with 4f in the core, each relaxed in both codes, our DFT code's and VASP's gradients at atoms other than the lanthanide and Pt differed by up to a quarter, and small ones and their asymmetries by more.", "The remaining notes are on the crystal's structure and ground state.", "Dy is calculated as trivalent, with its 4f electrons held in the core, so their moment and levels are left out. Its PAW file is pslibrary's, regenerated with an added f projector that was set by agreement with VASP."], "values": {"sites": {"Dy": {"Vzz_1e21_V_per_m2": null}, "Cd": {"Vzz_1e21_V_per_m2": 13.5, "asymmetry": 0.0, "Vzz_axis": "along c"}}}, "structure": {"cell": {"a": 4.897, "c": 3.467}, "sites": [["Dy", "1a", 0, 0, 0], ["Cd", "2d", "1/3", "2/3", 0.5]], "relaxed_in": "r²SCAN", "starting_structure": "a calculated one from the Materials Project"}, "ground_state": {"method": "r²SCAN", "program": "our DFT code", "energy_above_hull_meV_per_atom": 0, "magnetic_order_without_4f_moments": "none"}, "notes_on_the_results": {"notes": ["In 10²¹ V/m², Vzz comes out as −5.99 (asymmetry 0.00) at Dy. That isn't given as a value, since the 4f electrons are frozen as a round shell, which leaves out their own gradient.", "The remaining notes are on the crystal's structure and ground state.", "An estimate puts this formula's other structure higher. It rests on a stored DFT result in our DFT code's r²SCAN+rVV10, shifted by a fit to the scale of our DFT code's r²SCAN. Only the shift depends on a structure that a learned potential relaxed."]}, "run_times": {"this_property": ["Our DFT code, r²SCAN single point with electric field gradients (3 atoms, 16,928 k-points): 9 s on 16 vCPUs (AMD EPYC).", "Our DFT code, r²SCAN single point with electric field gradients (3 atoms, 6,936 k-points): 14 s on 4 vCPUs (AMD EPYC).", "Together these used 3.3 vCPU-minutes."]}}